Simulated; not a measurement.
{"formula": "Ga2TeSe2", "space_group": "Cc", "property": "spin–orbit splittings at the band edges", "method": {"name": "r²SCAN with spin–orbit coupling", "program": "dft", "known_error": "In our tests on 11 semiconductors with no atom heavier than tellurium, r²SCAN's split-off energies were typically 5% under the measured ones (in Carrier and Wei, arXiv:cond-mat/0403409), while its gaps are usually too narrow, and its spin splittings have had only one test against measurement (Sakano et al., arXiv:1205.3005)."}, "notes": ["The bands, and so the gap, were made self-consistent with spin–orbit coupling, with no atom moved.", "Coordinates of k are in the reciprocal axes of the conventional cell.", "The remaining notes are on the crystal's structure and ground state.", "The gap in r²SCAN+rVV10 is typically 20 to 30% too narrow, by our tests."], "caution": "Some of these results are doubtful; see the notes after them.", "values": {"r²SCAN_gap_without_the_coupling_eV": 1.67, "r²SCAN_gap_with_the_coupling_eV": 1.57, "valence_top_at": "near k = (0.06, 0.01, 0.02)", "conduction_bottom_at": "Γ", "valence_spin_splitting_meV": 44, "valence_spin_splitting_coefficient_α_eV_Å": 0.54, "conduction_spin_splitting_meV": 0, "conduction_spin_splitting_coefficient_α_eV_Å": 0.19}, "structure": {"cell": {"a": 11.899, "b": 7.017, "c": 7.638, "beta": 120.88}, "sites": [["Ga", "4a", 0, 0.0547, 0], ["Ga", "4a", 0.1673, 0.3934, 0.5057], ["Te", "4a", 0.0171, 0.4164, 0.1082], ["Se", "4a", 0.2065, 0.0895, 0.6528], ["Se", "4a", 0.3642, 0.4118, 0.1246]], "relaxed_in": "r²SCAN+rVV10", "starting_structure": "a calculated one from the Open Quantum Materials Database"}, "ground_state": {"method": "r²SCAN+rVV10", "program": "dft", "energy_above_hull_meV_per_atom": 26, "magnetic_order": "none"}, "notes_on_the_results": {"notes": ["Without the coupling, the valence edge at Γ has three levels within 426 meV. With it, the second pair of levels there lies 294 meV lower than the first, and the third 620 meV lower. The closest fit to one threefold level has a split-off energy of 380 meV. That doesn't count as a value, since levels so far apart may be unrelated, and fit by chance.", "Without the coupling, the conduction edge isn't a threefold level that lies clear of the other bands, so it gets no split-off energy.", "Spins at the valence edge: the band's two branches lie 44 meV apart. The edge lies 0.052 Å⁻¹ from Γ, where time reversal makes them meet, and 10 meV higher than the band there. Near Γ they part by 2αk, with a linear coefficient α of 0.54 eV Å along [1 0 2], 0.17 along [0 1 0], and next to nothing at right angles to both. The spins keep mostly to one axis, along [0 1 0]. Their component along it makes up 92% of their squared length, with each direction of k weighted by its splitting squared. Rashba's pattern makes up 77% of the spins' squared length, with the same weights.", "Spins at the conduction edge: the band's two branches lie within 1 meV of each other. Near Γ they part by 2αk, with a linear coefficient α of 0.19 eV Å along [0 1 0], 0.15 along [2 0 −3], and next to nothing at right angles to both. The spins keep mostly to one axis, roughly along [0 0 1]. Their component along it makes up 97% of their squared length, with each direction of k weighted by its splitting squared. But the spin–orbit field that splits the branches keeps less to one axis than the spins do, since they follow it more fully along some axes than along others. The field's share, which is the largest α² over the sum of α² along α's three principal axes, is 61%, and counts as the overall share. Rashba's pattern makes up 34% of the spins' squared length, with the same weights.", "The remaining notes are on the crystal's structure and ground state.", "The crystal lies 26 meV per atom above another structure of this formula, one from the Materials Project in space group I4_1md."]}, "run_times": {"this_property": ["r²SCAN single point, 2 runs (10 atoms): 8 s (36 k-points) and 24 s (144 k-points) on 4 vCPUs (AMD EPYC).", "r²SCAN single point with band energies (10 atoms, 36 k-points, bands at 77 k-points): 12 s on 16 vCPUs (AMD EPYC).", "r²SCAN single point with band energies (10 atoms, 36 k-points, bands at 5 k-points): 12 s on 4 vCPUs (AMD EPYC).", "r²SCAN+SOC single point with band energies (10 atoms, 36 k-points, with a search for the band edges over many further k-points): 47 s on 16 vCPUs (AMD EPYC).", "Together these used 19 vCPU-minutes."]}}